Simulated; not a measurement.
{"material": "amorphous La₇₄Ti₂₆ oxide", "nominal_atomic_percent": {"La": 28.14, "O": 61.98, "Ti": 9.89}, "how_its_cells_were_made": "The learned potential PET-MAD-S 1.6 cooled 6 melts of about 100 atoms (starting temperature 3500 to 4500 K) at 86 to 230 K/ps, with its pressure corrected to DFT's, to 45% of their starting temperature, and then to 300 K in a few ps. VASP, in r²SCAN+rVV10 without spin, then relaxed each glass's atoms and volume at 0 K. Springs kept the hot anions from pairing. So fast a quench leaves more disorder than a real glass has, and the composition may really crystallise or unmix.", "cell": "Number 6 of 6. One cell's values scatter about the glass's.", "atoms_in_the_cell": {"La": 28, "O": 62, "Ti": 10}, "structure": {"method": "A learned potential's quench, last relaxed in r²SCAN+rVV10 by our DFT code.", "cubic_cell_side_angstrom": 11.469, "positions_angstrom": {"La": [[3.68, 10.59, 3.36], [5.62, 5.04, 9.7], [5.7, 9.65, 9.44], [1.42, 9.98, 10.85], [2.76, 4.09, 7.88], [10.7, 10.73, 2.15], [9.04, 7.88, 11.42], [1.12, 4.94, 11.22], [3.08, 7.41, 9.17], [7.57, 1.85, 8.24], [8.11, 6.9, 7.19], [3.55, 1.48, 10.08], [7.88, 4.2, 0.72], [4.81, 7.71, 5.66], [9.59, 10.38, 9.04], [10.46, 8.29, 4.64], [4.78, 7.25, 1.15], [5.82, 4.04, 6.05], [7.6, 1.79, 3.64], [4.65, 3.4, 2.17], [7.28, 0.19, 0.38], [7.76, 6.01, 3.65], [10.59, 1.86, 10.86], [1.65, 10.28, 7.14], [10.31, 4.09, 6.1], [7.18, 10.37, 5.82], [1.92, 2.25, 4.76], [4.48, 0.78, 6.71]], "O": [[8.48, 9.56, 1.81], [8.34, 8.47, 5.36], [8.66, 0.81, 10.09], [4.41, 5.74, 7.56], [9.14, 3.92, 2.69], [3.15, 5.2, 10.05], [7.93, 6.49, 1.34], [1.1, 3.03, 9.49], [3.19, 1.46, 2.7], [0.12, 1.77, 6.31], [10.16, 5.58, 8.12], [1.32, 6.17, 8.29], [9.53, 5.99, 5.14], [5.1, 7.4, 10.32], [7.53, 3.43, 9.98], [2.33, 1.42, 7.82], [6.27, 8.45, 7.38], [2.65, 8.02, 6.76], [6.13, 7.9, 3.31], [9.8, 2.15, 4.52], [0.3, 3.11, 1.2], [4.9, 2.84, 8.59], [11.2, 6.86, 10.6], [1.43, 6.01, 1.94], [7.98, 5.97, 9.76], [6.44, 3.97, 3.76], [7.78, 9.65, 10.41], [4.85, 10.04, 5.4], [0.24, 3.95, 3.79], [3.24, 8.17, 3.01], [2.92, 2.99, 0.53], [10.62, 10.33, 11.31], [1.48, 0.78, 0.09], [11.25, 8.33, 2.39], [9.51, 8.1, 8.82], [9.54, 1.46, 1.6], [5.5, 4.99, 0.67], [1.68, 10.01, 1.89], [1.31, 4.84, 6.02], [9.97, 4.19, 10.82], [2.67, 0.06, 5.24], [10.13, 2.71, 8.42], [2.42, 7.92, 0.3], [0.72, 8.83, 8.93], [3.22, 10.31, 9.11], [11.36, 10.45, 5.57], [6.39, 11.02, 3.29], [9.11, 0.19, 6.92], [6.61, 2.21, 1.52], [6.5, 6.17, 5.58], [3.82, 2.87, 5.91], [0.16, 0.24, 8.95], [5.7, 9.46, 1.1], [6.36, 11.3, 7.89], [9.16, 11.13, 4.21], [0.49, 1.27, 2.94], [1.2, 6.99, 4.5], [6.56, 1.68, 5.79], [3.04, 4.49, 3.66], [5.36, 0.35, 10.66], [7.94, 4.23, 7.4], [11.31, 7.67, 6.72]], "Ti": [[11.14, 7.21, 8.82], [10.21, 0.43, 5.5], [9.03, 4.54, 9.24], [1.47, 5.33, 3.64], [1.77, 1.87, 1.48], [1.66, 8.1, 2.05], [6.81, 9.41, 2.52], [10.55, 2.76, 2.74], [1.32, 6.74, 6.4], [0.45, 1.83, 8.17]]}}, "density": {"method": "The volume that VASP's r²SCAN+rVV10 gave after the learned potential's quench.", "known_error": "It was 4% from the measured density (root mean square) in 45 oxide glasses and dense films.", "g_per_cm3": 5.9}, "thermal_conductivity": {"method": "Calculated by the harmonic theory of Allen and Feldman, in r²SCAN+rVV10 without spin, by our plane-wave PAW DFT code. That relaxed the cell's atoms again at its volume, to 0.003 eV/Å, and found its force constants by perturbation theory, at 500 eV and Γ. They were interpolated to 4×4×4 wavevectors, with the long-ranged forces of the Born charges. A mode's diffusivity sums its couplings to the others by the heat flux, and we gave that sum's delta function a Gaussian's standard deviation of 0.89 meV, which is four spacings of the lower half of the modes. The modes have Bose–Einstein statistics, and the structure is frozen at every temperature. Anharmonicity, the long free paths of sound waves, any electrons' heat and a film's interfaces are left out.", "known_error": "It usually reads low, and it failed its check on films. For about 55 bulk oxide glasses at room temperature, it gave a median 0.8 of the measured value, and 0.65 to 1.1 for eight in ten. About a quarter of those were measured as diffusivities, which we multiplied by our own heat capacities. For 19 oxide and nitride films the median was 0.8 too, but that range was 0.5 to 1.6, and it predicted the changes between one laboratory's films no better than assuming none. In–Zn and In–Ga–Zn oxides read 0.45 to 0.75, and no oxide of Hf or Zr could be checked. Other temperatures are nearly unchecked, and the cold values can be much lower still, as Si₃N₄'s was at 100 K.", "at_300_k_w_per_m_k": 0.8, "along_x_y_and_z_at_300_k_w_per_m_k": [0.796, 0.808, 0.794], "by_temperature_w_per_m_k": {"100 K": 0.443, "150 K": 0.589, "200 K": 0.688, "250 K": 0.755, "300 K": 0.8, "400 K": 0.853, "500 K": 0.882, "600 K": 0.899}}, "dielectric_response": {"method": "Perturbation theory in r²SCAN+rVV10 by our DFT code, on a shifted 2×2×2 mesh, with the ions' part from the harmonic modes at Γ. One soft mode can dominate that part in a cell.", "known_error": "These weren't themselves checked against measurements. In 356 oxide cells both constants were a median 2% above those of a method in VASP, whose static constant erred by about 25% against measured oxides. That one was 1.6 to 1.8 times too high for five of nine films with much La or Zr, and only 0.4 to 0.6 of the four highest measured constants, those of Nb₂O₅, SrTa₂O₆, LaLuO₃ and a bismuth borate.", "electronic_dielectric_constant": 4.52, "static_dielectric_constant": 30.2, "mean_born_charges_e": {"La": 4.18, "O": -2.61, "Ti": 4.45}}, "notes_on_the_results": {"remarks": ["1 of the 6 melts showed Bragg peaks at first, and ended amorphous only when cooled again, faster."]}, "run_times": ["r²SCAN+rVV10 relaxation, perturbation theory with a field and Allen–Feldman sums in our DFT code (100 atoms): 701 s on 16 vCPUs (AMD EPYC)."]}